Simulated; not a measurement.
{"title": "A matched pair for the selective deposition of Ru: Ru(dmbd)(CO)₃, with no inhibitor, on TiSi₂(001) and on SiOCH", "precursor": "Ru(dmbd)(CO)₃ [tricarbonyl(2,3-dimethylbutadiene)ruthenium]", "co-reactant": "H₂ [hydrogen]", "series": ["Selective deposition: Ru(dmbd)(CO)₃ [tricarbonyl(2,3-dimethylbutadiene)ruthenium], with no inhibitor, on two surfaces. The first is each member in turn, and the second is methylated amorphous SiO₂ (a model of SiOCH), with 2.8 Si–CH₃ and 1.4 OH per nm²"], "method": "Plane-wave PAW DFT, on periodic slabs. Learned potentials quenched any glass and proposed the poses and paths, and r²SCAN+rVV10 refined the lowest, so it gives the structures, bond lengths and charges. The other functionals' energies are single points on those structures, with hybrids only where the slab has a gap. A lower pose or path may exist, and only a few sorts of first reaction were searched.", "known_errors": "Such calculations failed our test of whether they predict a measured selectivity. A kinetic rule, which we fixed beforehand, turned their energies into a call of growth on one surface, on the other, or with no selectivity. It was right for 22 of 50 published cases (44%), where always saying “no selectivity” is right for 25. Of the 25 selective cases it got 6 and had 3 backwards, and it called 9 of the other 25 selective. Where all the functionals agreed it was right for 19 of 38. On 24 further cases it got 11, as does that same guess. This tests the slabs, the energies and that rule together, and says nothing of any one energy's accuracy. The simpler comparisons of rates that are given here weren't tested themselves, and neither they nor the methods' agreement should be read as a forecast of whether or where a film grows. Each surface is one small, ideal patch, which is taken to stay as it is. A rate is that of the most reactive site that was found, however scarce, so a face with few such sites can seem as reactive as one with many. Steps, grain boundaries, dirt, later reactions, the precursor's decomposition in the gas and the growth of nuclei are left out, so a ratio of first steps' rates isn't a film's selectivity. This method's transition states missed our check against measurements: r²SCAN+rVV10 put 18 of 19, mostly of small molecules on silicon and metals, lower against the gas than experiments do, and was off by 0.38 eV on average (76% of their mean size, or 3.7 decades in a rate at 250 °C), and rev-vdW-DF2 by 0.30 eV (59%). A second check judged r²SCAN+rVV10's mean errors by pass marks that we fixed beforehand. Its measurements are mostly of small molecules, and its desorptions mostly of weakly bound ones, near 200 K. The 55 free-energy barriers to desorption from metals were 22% off, mostly too high, which passes, but is no better than guessing one value for all (rev-vdW-DF2 was 30% off, mostly too low, and misses). Without Au and Ag r²SCAN+rVV10's error is 32%, which would miss. The 31 on bare oxides and graphite were 18% off, which passes (rev-vdW-DF2 was 29% off, and misses). The 20 prefactors of desorption were 1.5 decades off, mostly too high, which only just passes, but is no better than guessing one value for all. The 16 free-energy barriers to a first reaction on metals were 26% off, mostly too low, which misses (rev-vdW-DF2 was 26% off, mostly too low, and misses). The 14 free-energy barriers to a layer's decomposition on metals were 51% off, mostly too high, which misses, and is no better than guessing one value for all (rev-vdW-DF2 was 50% off, and misses). The worst was four times too high, in a perfect layer that left its fragments no free site, and 3 more layers gave no value. The 10 chances that a precursor reacts at a collision were 4.2 decades off, too high in 8, which misses, and is no better than guessing one value for all (rev-vdW-DF2 was 4.0 decades off, too high in 8, and misses). About half of those references are our estimates from the dose that saturates a face, whereas the calculation is for its best site. The 12 chances that H₂ or CH₄ reacts at a collision with a metal were 1.6 decades off, too high in 12, which passes (rev-vdW-DF2 was 1.0 decades off, too high in 10, and passes). The 43 full layers' densities were 27% off, which misses. On metals the outcome was right for 42 of 43 molecules that react on heating, and 18 of 27 that leave whole, which misses. Another 5 of its slowest cases hadn't ended. No rate was checked for a precursor of Mo, Ru or Hf, on a native oxide, or for any precursor on a layer. The TiSi₂(001) slab isn't in its lowest form. The values here count from the slab as it was prepared, unless they say otherwise. We didn't test whether a state has taken a lower form. The SiOCH slab may not be in its lowest form. ", "definitions": "Energies are electronic ones, in eV, with no zero-point term. A binding energy, a top and a reaction energy count from the surface and the molecule apart, and are negative where they lie lower. A reaction's top is its highest saddle, or what stands in for one, and its products may lie higher still. Its barrier is that top above the whole molecule's bound state, as it's given. No barrier was searched between that state and the gas or a path's start, so the desorption barrier is taken as the binding's size. A reaction's values are those of the site where its path was followed, and its product may lie lower at another. A table of the fastest reaction's rates takes each method's own fastest at each temperature. A star marks what is bound to the surface, and ·H a molecule or ligand that has taken up a hydrogen.", "rates": {"about": "Rates are by transition-state theory, from each named method's energies on r²SCAN+rVV10's structures, with a value for each temperature. The spread is the range of the methods' logarithms. rev-vdW-DF2 and optB88-vdW are close kin, so their agreement shows little. Gases are ideal, with their translation, rigid rotation, symmetry number and spin. Calculated vibrations are r²SCAN+rVV10's harmonic ones, of the whole molecule and of the surface's light atoms that it engages. A small imaginary one counts as real, and any under 50 cm⁻¹ is raised to that. Estimated vibrations come from a rule of ours, which turns a gas's rigid motions into soft vibrations and is fitted to calculated ones, so their prefactors are only typical ones. On 919 calculated states, most of them outside that fit, it misses the free energy's thermal part by 12% on average (about 13-fold in a rate at 280 °C), and by far more with bulky ligands, so it's shifted to match a like calculated state where there is one. Where H₂ meets a precursor's fragment, the estimate for a top or an added product is instead the median of the like calculated ones, which misses those by 7% on average. Every site is taken to cover 0.2 nm², to match the calculated one, to ignore its neighbours and to trap each molecule that strikes it while it's empty. Desorption follows from that by detailed balance. “At once” marks a constant over kT/h, about 10¹³ s⁻¹, where this theory fails and no spread is given. A reaction's rate is how fast an unreacted site is converted for good, if that were its only reaction. A product can fall back until its by-product leaves, or until a further step uses it up, which is assumed to take a second. Only the time that a site spends unreacted is counted, so a rate can exceed that step's. An H atom that splits off an arriving molecule on a metal is assumed not to return. The rate includes the wait for a molecule, so it can't exceed the collisions, and methods that all reach that limit may still differ on the barrier. Tunnelling, other conformers and a weakly bound molecule's free gliding are left out, so the spread isn't the whole error. These are single steps on an ideal face, and not rates of growth.", "celsius": [150, 250, 350], "pressures_Pa": {"precursor": 10, "co-reactant": 100}}, "surfaces": {"TiSi₂(001)": {"is": "bare C54-TiSi₂(001)", "note": "This four-layer slab takes a slight (2×1) distortion, which is calculated and not a measured one.", "work_function_eV": {"r²SCAN+rVV10": 3.84}}, "SiOCH": {"is": "methylated amorphous SiO₂ (a model of SiOCH), with 2.8 Si–CH₃ and 1.4 OH per nm²", "note": "This is one patch of 1.5 nm² of one glass, whose sites differ from each other and from other patches'. It has strained small rings, and hollows about 5 Å deep. Its methyls are all on top, where a real low-k film also has them inside, and often pores.", "slab's_band_edges_from_the_vacuum_eV": {"r²SCAN+rVV10": {"highest_filled": -7.73, "lowest_empty": -1.43}, "HSE06-D3(BJ)": {"highest_filled": -8.57, "lowest_empty": -1.24}}}}, "precursor_on_the_clean_surfaces": {"TiSi₂(001)": {"cell": "1.57 nm², 96 atoms before the gas, 3×3 k-points and 540 eV", "whole_molecule": {"held_by": "2 bonds between its O and the face's Ti, 4 bonds between its C and the face's Si, 1 bond between its Ru and the face's Si and 3 bonds between its C and the face's Ti", "shortest_distances_Å": {"its O to the face's Ti": 1.9, "its C to the face's Si": 1.9, "its Ru to the face's Si": 2.44}, "its_most_stretched_bond": "C–O, by 20%", "bader_charge_of_the_bound_molecule_e": -3.52, "binding_energy_eV": {"r²SCAN+rVV10": -3.18, "rev-vdW-DF2": -2.9, "optB88-vdW": -2.83, "spread": "0.35 eV (11%)"}, "vibrations": "calculated", "desorption": {"log10_prefactor_per_second_at_250_C": 21.7, "log10_rate_constant_per_second": {"r²SCAN+rVV10": [-16.3, -9.1, -4.1], "rev-vdW-DF2": [-13.1, -6.4, -1.9], "optB88-vdW": [-12.2, -5.7, -1.3], "spread": [4.1, 3.4, 2.8]}}}, "fastest_reaction_by_r²SCAN+rVV10_at_250_C": {"equation": "Ru(dmbd)(CO)₃ → C₉H₉O₃Ru* + H*, by C–H scission", "doubts": ["Some of these results are doubtful; see the notes after them."], "sort": "scission of one of its C–H bonds", "lengths_at_its_top_Å": {"C–H, parting": 1.59}, "bader_charge_of_the_gas's_atoms_at_its_end_e": -5.37, "barrier_eV": {"r²SCAN+rVV10": 1.17, "rev-vdW-DF2": 1.09, "optB88-vdW": 1.12, "spread": "0.08 eV (7%)"}, "top_eV": {"r²SCAN+rVV10": -2.01, "rev-vdW-DF2": -1.81, "optB88-vdW": -1.71, "spread": "0.30 eV (15%)"}, "reaction_energy_eV": {"r²SCAN+rVV10": -2.78, "rev-vdW-DF2": -2.53, "optB88-vdW": -2.5, "spread": "0.28 eV (10%)"}, "vibrations": "calculated", "log10_prefactor_per_second_at_250_C": 11.5, "notes_on_the_results": {"doubts": ["By r²SCAN+rVV10 at 250 °C its H could return within a second, so its rate holds only if that H is carried off.", "Its reaction energy is that of a lower form of the product, to which no way was calculated."]}}, "log10_rate_of_the_fastest_reaction_per_site_per_second": {"r²SCAN+rVV10": [0.0, 1.5, 3.1], "rev-vdW-DF2": [0.0, 2.2, 3.6], "optB88-vdW": [0.4, 2.0, 3.4], "spread": [0.4, 0.7, 0.5]}, "other_reactions": [{"equation": "Ru(dmbd)(CO)₃ → Ru(dmbd)(CO)₂* + CO*", "r²SCAN+rVV10": {"top_eV": -2.65, "reaction_energy_eV": -3.26}, "notes_on_the_results": {"doubts": ["At 250 °C its product mostly falls back."]}}]}, "SiOCH": {"cell": "1.45 nm², 109 atoms before the gas, 1×1 k-points and 540 eV", "whole_molecule": {"held_by": "1 hydrogen bond between its O and the face's H", "shortest_distances_Å": {"its O to the face's H": 2.14}, "bader_charge_of_the_bound_molecule_e": 0.0, "binding_energy_eV": {"r²SCAN+rVV10": -0.69, "rev-vdW-DF2": -0.59, "optB88-vdW": -0.89, "HSE06-D3(BJ)": -0.77, "ωB97M-V": -0.72, "spread": "0.30 eV (43%)"}, "vibrations": "calculated", "desorption": {"log10_rate_constant_per_second": {"r²SCAN+rVV10": [11.8, "at once", "at once"], "rev-vdW-DF2": [12.9, "at once", "at once"], "optB88-vdW": [9.3, 11.1, 12.3], "HSE06-D3(BJ)": [10.8, 12.3, "at once"], "ωB97M-V": [11.3, 12.7, "at once"], "spread": [3.6, null, null]}}}, "fastest_reaction_by_r²SCAN+rVV10_at_250_C": {"equation": "O–H* + Ru(dmbd)(CO)₃ → O–Ru(CO)₃(dmbd·H)*", "doubts": ["Some of these results are doubtful; see the notes after them."], "sort": "addition of the face's O–H to its dmbd ligand and its Ru", "lengths_at_its_top_Å": {"O–H, parting": 1.56, "H–C, forming": 1.22, "Ru–O, forming": 2.97}, "bader_charge_of_the_gas's_atoms_at_its_end_e": 0.7, "barrier_eV": {"r²SCAN+rVV10": 1.22, "rev-vdW-DF2": 1.19, "optB88-vdW": 1.19, "HSE06-D3(BJ)": 1.28, "ωB97M-V": 1.23, "spread": "0.09 eV (7%)"}, "top_eV": {"r²SCAN+rVV10": 0.53, "rev-vdW-DF2": 0.6, "optB88-vdW": 0.3, "HSE06-D3(BJ)": 0.51, "ωB97M-V": 0.5, "spread": "0.30 eV (57%)"}, "reaction_energy_eV": {"r²SCAN+rVV10": -0.7, "rev-vdW-DF2": -0.55, "optB88-vdW": -0.91, "HSE06-D3(BJ)": -0.66, "ωB97M-V": -0.73, "spread": "0.36 eV (51%)"}, "vibrations": "calculated", "log10_prefactor_per_second_at_250_C": 12.1, "notes_on_the_results": {"doubts": ["By r²SCAN+rVV10 at 250 °C its product mostly falls back, so its rate rests on the assumed further step, and would be higher if that is quicker.", "A path with a saddle 0.34 eV lower was passed over, for its poorer product or its other stages."]}}, "log10_rate_of_the_fastest_reaction_per_site_per_second": {"r²SCAN+rVV10": [-9.1, -9.5, -9.6], "rev-vdW-DF2": [-10.1, -10.9, -9.9], "optB88-vdW": [-6.3, -7.4, -7.6], "HSE06-D3(BJ)": [-9.0, -9.9, -9.7], "ωB97M-V": [-8.7, -9.1, -9.5], "spread": [3.8, 3.5, 2.3]}, "other_reactions": [{"equation": "Ru(dmbd)(CO)₃ → Ru(dmbd)(CO)₂* + CO", "r²SCAN+rVV10": {"top_eV": 0.94, "reaction_energy_with_the_by_product_in_the_gas_eV": 1.06}}]}}, "co_reactant_on_the_clean_surface": {"TiSi₂(001)": {"cell": "1.57 nm², 96 atoms before the gas, 3×3 k-points and 510 eV", "whole_molecule": {"held_by": "no bond or hydrogen bond, going by distances", "shortest_distances_Å": {"its H to the face's Ti": 2.03}, "its_most_stretched_bond": "H–H, by 6%", "bader_charge_of_the_bound_molecule_e": -0.09, "binding_energy_eV": {"r²SCAN+rVV10": -0.43, "rev-vdW-DF2": -0.39, "optB88-vdW": -0.37, "spread": "0.06 eV (14%)"}, "vibrations": "calculated", "desorption": {"log10_prefactor_per_second_at_250_C": 14.7, "log10_rate_constant_per_second": {"r²SCAN+rVV10": [10.8, 11.5, 12.0], "rev-vdW-DF2": [11.2, 11.9, 12.3], "optB88-vdW": [11.5, 12.1, 12.5], "spread": [0.7, 0.6, 0.5]}}}, "fastest_reaction_by_r²SCAN+rVV10_at_250_C": {"equation": "H₂ → H* + H*", "doubts": ["Some of these results are doubtful; see the notes after them."], "sort": "scission of its H–H bond", "lengths_at_its_top_Å": {"H–H, parting": 1.29}, "bader_charge_of_the_gas's_atoms_at_its_end_e": -1.39, "barrier_eV": {"r²SCAN+rVV10": 0.38, "rev-vdW-DF2": 0.41, "optB88-vdW": 0.44, "spread": "0.06 eV (16%)"}, "top_eV": {"r²SCAN+rVV10": -0.05, "rev-vdW-DF2": 0.02, "optB88-vdW": 0.07, "spread": "0.12 eV"}, "reaction_energy_eV": {"r²SCAN+rVV10": -0.54, "rev-vdW-DF2": -0.45, "optB88-vdW": -0.41, "spread": "0.13 eV (24%)"}, "vibrations": "calculated", "log10_prefactor_per_second_at_250_C": 12.5, "notes_on_the_results": {"doubts": ["By r²SCAN+rVV10 at 250 °C its H could return within a second, so its rate holds only if that H is carried off."]}}, "log10_rate_of_the_fastest_reaction_per_site_per_second": {"r²SCAN+rVV10": [4.7, 4.5, 4.4], "rev-vdW-DF2": [3.8, 3.8, 3.8], "optB88-vdW": [3.2, 3.3, 3.4], "spread": [1.5, 1.2, 1.0]}}}, "co_reactant_on_what_the_precursor_leaves_at_250_C": {"SiOCH": {"the_fragment": "It's the product of O–H* + Ru(dmbd)(CO)₃ → O–Ru(CO)₃(dmbd·H)*. The fragment is taken as given. By r²SCAN+rVV10 at 250 °C and 10 Pa it forms at 10^-7.8 s⁻¹ for each site, and falls back at 10^1.6 s⁻¹. ·H₂ marks a ligand that has taken up two hydrogens. An atom that is called the face's may be the fragment's.", "cell": "1.45 nm², 132 atoms before the gas, 1×1 k-points and 540 eV", "whole_molecule": {"held_by": "no bond or hydrogen bond, going by distances", "shortest_distances_Å": {"its H to the face's O": 2.68}, "bader_charge_of_the_bound_molecule_e": 0.0, "binding_energy_eV": {"r²SCAN+rVV10": -0.07, "rev-vdW-DF2": -0.08, "optB88-vdW": -0.1, "HSE06-D3(BJ)": -0.08, "ωB97M-V": -0.08, "spread": "0.03 eV"}, "vibrations": "calculated", "desorption": {"log10_prefactor_per_second_at_250_C": 12.6, "log10_rate_constant_per_second": {"r²SCAN+rVV10": [12.8, 12.8, 12.7], "rev-vdW-DF2": [12.7, 12.7, 12.7], "optB88-vdW": [12.4, 12.5, 12.5], "HSE06-D3(BJ)": [12.7, 12.7, 12.6], "ωB97M-V": [12.7, 12.7, 12.7], "spread": [0.4, 0.3, 0.2]}}}, "fastest_reaction_by_r²SCAN+rVV10_at_250_C": {"equation": "Ru(CO)₃(dmbd·H)* + H₂ → RuH(CO)₃* + dmbd·H₂", "doubts": ["Some of these results are doubtful; see the notes after them."], "sort": "transfer of its hydrogen to the fragment's dmbd·H", "lengths_at_its_top_Å": {"H–H, parting": 1.06, "H–C, forming": 1.55, "Ru–H, forming": 1.7}, "barrier_eV": {"r²SCAN+rVV10": 1.05, "rev-vdW-DF2": 1.06, "optB88-vdW": 1.09, "HSE06-D3(BJ)": 0.91, "ωB97M-V": 1.07, "spread": "0.18 eV (17%)"}, "top_eV": {"r²SCAN+rVV10": 0.98, "rev-vdW-DF2": 0.98, "optB88-vdW": 0.98, "HSE06-D3(BJ)": 0.82, "ωB97M-V": 0.99, "spread": "0.17 eV (17%)"}, "reaction_energy_with_the_by_product_in_the_gas_eV": {"r²SCAN+rVV10": 0.89, "rev-vdW-DF2": 0.85, "optB88-vdW": 1.04, "HSE06-D3(BJ)": 0.66, "ωB97M-V": 0.86, "spread": "0.38 eV (43%)"}, "the_same_with_the_product_settled_to_a_lower_form_which_the_rates_do_not_use_eV": {"r²SCAN+rVV10": 0.75, "rev-vdW-DF2": 0.75, "optB88-vdW": 0.87, "HSE06-D3(BJ)": 0.5, "ωB97M-V": 0.71, "spread": "0.37 eV (49%)"}, "desorption_barrier_of_the_by_product_eV": {"r²SCAN+rVV10": 0.79, "rev-vdW-DF2": 0.71, "optB88-vdW": 0.96, "HSE06-D3(BJ)": 0.74, "ωB97M-V": 0.87, "spread": "0.25 eV (32%)"}, "vibrations": "calculated", "log10_prefactor_per_second_at_250_C": 11.5, "notes_on_the_results": {"doubts": ["A stretch of its way has no located saddle, and a higher one may lie there."]}}, "log10_rate_of_the_fastest_reaction_per_site_per_second": {"r²SCAN+rVV10": [-7.3, -4.9, -3.1], "rev-vdW-DF2": [-7.3, -4.8, -2.8], "optB88-vdW": [-6.9, -4.2, -2.4], "HSE06-D3(BJ)": [-5.4, -3.5, -2.1], "ωB97M-V": [-5.7, -3.1, -1.3], "spread": [1.9, 1.8, 1.8]}, "other_reactions": [{"equation": "Ru(CO)₃(dmbd·H)* + H₂ → RuH(CO)₃(dmbd·H)* + H*, with that H on an atom that held the fragment", "r²SCAN+rVV10": {"top_eV": 1.14, "reaction_energy_eV": 0.38}, "notes_on_the_results": {"doubts": ["At 250 °C its product mostly falls back."]}}, {"equation": "Ru(CO)₃(dmbd·H)* + H₂ → Ru(CO)₂(dmbd·H)(H₂)* + CO", "doubts": ["Some of these results are doubtful; see the notes after them."], "r²SCAN+rVV10": {"top_eV": 1.34, "reaction_energy_with_the_by_product_in_the_gas_eV": 1.06}, "notes_on_the_results": {"doubts": ["Its saddle is very loose, or another motion's."]}}]}}, "comparison": {"about": "These are calculated steps on ideal slabs, and no forecast of whether or where a film grows, even where the methods agree. A rule that we built on such steps called 22 of 50 published cases of selective deposition rightly (44%), where always saying “no selectivity” gets 25. What follows comes from the same states as the rates above. The precursor's uptake is how often an empty site gains it for at least a second. Where the bound molecule stays that long, every collision is assumed to count, less any that a calculated saddle before that state turns back. Otherwise it's the collisions times the chance of its likeliest reaction that leaves its central atom there. It has a range where a product can fall back or carry that atom off, or where the whole molecule, if it ignored its neighbours, would fill most sites but leaves within a second, as the further step that uses that state up takes a second or no time. Where r²SCAN+rVV10 has a by-product leave within that second, its calculated exit is the further step, and gives no range.", "log10_of_the_precursor's_uptake_on_TiSi₂(001)_over_that_on_SiOCH": {"r²SCAN+rVV10": [13.3, "12.0 to 13.6", "11.1 to 13.7"], "rev-vdW-DF2": [14.3, "12.6 to 15.0", "11.6 to 14.0"], "optB88-vdW": [10.5, "9.7 to 11.5", "9.2 to 11.7"], "spread": [3.8, 3.5, 2.4]}, "at_250_C": "By r²SCAN+rVV10, on TiSi₂(001) the precursor binds by 3.2 eV and stays, and is assumed to be taken up at every collision, which is an upper limit, as any barrier on its way in is left out. On SiOCH the precursor is taken up by reacting (O–H* + Ru(dmbd)(CO)₃ → O–Ru(CO)₃(dmbd·H)*), at about 10^-9 s⁻¹, or at about 10^-8 s⁻¹ if that product, which can fall back, is used up at once. On SiOCH that reaction may have an easier way than the one that is given, so the rate may be too low. Its calculated uptake is at least tenfold faster on TiSi₂(001) by all 3 methods."}}